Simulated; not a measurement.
{"formula": "Sr2Zn3As2O2", "space_group": "I4/mmm", "property": "refractive index and optical absorption", "method": {"name": "r²SCAN by independent particles, moved to HSE06's gap, without excitons, local fields, phonons or spin–orbit coupling", "program": "dft", "known_error": "In our tests on 54 crystals with direct gaps over 1.2 eV, it missed the refractive index measured below the gap by 3% on average, while Abbe numbers were about a quarter too high, and absorption near the edge was often only half the measured."}, "notes": ["The onsets share the error of HSE06's gap. In our tests on 150 semiconductors to which it gave 1 to 4 eV, HSE06 missed the measured gap by 0.3 eV on average, and was up to about 1 eV too narrow in ionic ones.", "Coordinates of k are in the reciprocal axes of the conventional cell.", "The remaining notes are on the crystal's structure and ground state.", "The gap of an oxide of Zn, Cd, In or tetravalent Sn in r²SCAN is often half the real one."], "caution": "Some of these results are doubtful; see the notes after them.", "values": {"refractive_index_at_long_wavelengths": 2.82, "electronic_permittivity": 7.94, "refractive_index_at_589_nm": 3.13, "refractive_index_at_589_nm_by_polarisation": {"across c": 3.12, "along c": 3.14}, "birefringence_at_long_wavelengths": 0.021, "birefringence_at_589_nm": 0.021, "abbe_number": null, "onset_of_direct_absorption_at_1_per_μm_eV": 1.86, "onset_above_band_gap_eV": 0.36, "onset_of_direct_absorption_at_10_per_μm_eV": 3.33, "direct_absorption_at_589_nm_per_μm": 1.7, "efficiency_of_an_ideal_solar_cell_0.5_μm_thick_by_direct_absorption_percent": 19.7}, "structure": {"cell": {"a": 4.081, "c": 18.977}, "sites": [["Sr", "4e", 0, 0, 0.4153], ["Zn", "2a", 0, 0, 0], ["Zn", "4d", 0, 0.5, 0.25], ["As", "4e", 0, 0, 0.1693], ["O", "4c", 0, 0.5, 0]], "relaxed_in": "r²SCAN", "starting_structure": "a calculated one from the Materials Project"}, "ground_state": {"method": "r²SCAN", "program": "dft", "energy_above_hull_meV_per_atom": 0, "magnetic_order": "none"}, "notes_on_the_results": {"notes": ["Every transition is moved up by 0.44 eV, which makes the least direct gap 1.56 eV, as in HSE06. The band gap in HSE06 is 1.50 eV, and without phonons nothing is absorbed between the two.", "The transition across r²SCAN's least direct gap, at the zone-boundary point k = (0, 0, 1), is forbidden or nearly so: its Kane energy 2|p|²/m is under 0.01 eV. The first transition at that point whose mean Kane energy is 1 eV or more lies 1.98 eV higher.", "Direct absorption that is under 1 per μm, but can still matter in a thick piece, begins at the least direct gap of 1.56 eV.", "Some polarisation reaches 1 per μm at 1.77 eV, and at 2.29 eV all of them do, a spread of 0.52 eV. By axis, it is first reached at 1.77 eV across c and 2.29 eV along c.", "Up to 9 eV, the mean ε₂, smoothed, has peaks of 15 at 4.1 eV and 14 at 5.5 eV.", "Light of 589 nm lies above the direct gap, so the index there is the real part of a complex one, which we haven't tested and which can change fast with the wavelength. The mean index rises by 0.2029 from 656 to 486 nm, for an Abbe number of 10.5, which doesn't count, since the crystal absorbs at or near those wavelengths.", "Sunlight (AM1.5G) offers 28.9 mA/cm² above the band gap of 1.50 eV, of which a film 500 nm thick on a mirror, with no reflection at its front, absorbs 17.9 by direct transitions. With only the radiative loss of a perfect absorber with that gap, a film's efficiency would be 19.7%.", "Spin–orbit coupling, which is left out, narrows the band gap by 0.10 eV, and may move the onsets by as much."]}, "run_times": {"this_property": ["HSE06 single point with band energies (9 atoms, 147 k-points, bands at 3 k-points): 26 s on 16 vCPUs (AMD EPYC).", "r²SCAN single point with independent-particle optics, 2 runs (9 atoms, 100 k-points): 11 s (1 k-point for the optics, 23 empty bands) and 1.9 min (43 empty bands) on 4 vCPUs (AMD EPYC).", "Together these used 15 vCPU-minutes."]}}